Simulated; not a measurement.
{"formula": "K2Ti(BO3)2", "space_group": "R-3m", "property": "spin–orbit splittings at the band edges", "method": {"name": "r²SCAN with spin–orbit coupling", "program": "dft", "known_error": "In our tests on 11 semiconductors with no atom heavier than tellurium, r²SCAN's split-off energies were typically 5% under the measured ones (in Carrier and Wei, arXiv:cond-mat/0403409), while its gaps are usually too narrow, and its spin splittings have had only one test against measurement (Sakano et al., arXiv:1205.3005)."}, "notes": ["The bands, and so the gap, were made self-consistent with spin–orbit coupling, with no atom moved.", "The crystal has an inversion, which with time reversal keeps every level twofold, so no band's spins are split.", "The remaining notes are on the crystal's structure and ground state.", "The gap in r²SCAN is typically 20 to 30% too narrow, by our tests."], "values": {"r²SCAN_gap_without_the_coupling_eV": 2.32, "r²SCAN_gap_with_the_coupling_eV": 2.32, "valence_top_at": "Γ", "conduction_bottom_at": "Γ", "valence_spin_splitting_meV": 0, "valence_spin_splitting_coefficient_α_eV_Å": 0, "conduction_spin_splitting_meV": 0, "conduction_spin_splitting_coefficient_α_eV_Å": 0}, "structure": {"cell": {"a": 5.136, "c": 17.066}, "sites": [["K", "6c", 0, 0, 0.2096], ["Ti", "3a", 0, 0, 0], ["B", "6c", 0, 0, 0.399], ["O", "18h", 0.1547, 0.8453, 0.5992]], "relaxed_in": "r²SCAN", "starting_structure": "a calculated one, made by putting other elements into a structure from the Materials Project or the Crystallography Open Database and relaxing it with the learned potential PET-OMat"}, "ground_state": {"method": "r²SCAN", "program": "dft", "energy_above_hull_meV_per_atom": 3, "magnetic_order": "none"}, "notes_on_the_results": {"notes": ["Without the coupling, neither edge is a threefold level that lies clear of the other bands, so no split-off energy is given."]}, "run_times": {"this_property": ["r²SCAN+SOC single point with band energies (11 atoms, 108 k-points, with a search for the band edges over many further k-points): 9 s on 16 vCPUs (Intel Xeon)."]}}